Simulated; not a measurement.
{"formula": "TiNbP", "space_group": "Pnma", "property": "Bader charges", "method": {"name": "r²SCAN, with Bader's analysis of the density", "program": "our DFT code", "known_error": "In our tests on over 100 crystals, our DFT code's and VASP's mean charges of an element differed by 0.01 e in the median, and by about 0.3 e at most, in perchlorates, where our DFT code's match a calculation with all the electrons."}, "notes": ["A Bader charge is not an oxidation state: in a salt it's usually smaller, and in an alloy it also counts how the atoms share the space.", "Our own script averages the atoms' charges, and gives any maximum of the density on a bond between two like atoms of a non-metal or metalloid to those atoms.", "Electrons between the atoms, as in an electride, count as an atom's unless the density has a maximum there."], "structure": {"cell": {"a": 6.613, "b": 3.444, "c": 8.162}, "sites": [["Ti", "4c", 0.0363, 0.25, 0.1688], ["Nb", "4c", 0.1436, 0.25, 0.5614], ["P", "4c", 0.2533, 0.25, 0.8566]], "relaxed_in": "r²SCAN", "starting_structure": "a calculated one from the Open Quantum Materials Database"}, "values": {"mean_charges_e": {"Ti": 1.24, "Nb": 0.51, "P": -1.75}, "mean_basin_volumes_Å3": {"Ti": 11.1, "Nb": 15.9, "P": 19.4}}, "ground_state": {"method": "r²SCAN", "program": "our DFT code", "energy_above_hull_meV_per_atom": 40, "magnetic_order": "none"}, "notes_on_the_results": {"notes": ["The remaining notes are on the crystal's structure and ground state.", "The crystal lies 40 meV per atom above another structure of this formula, one built by analogy with a form of UTiP, in space group Pnma too but with its atoms arranged differently."]}, "run_times": {"this_property": ["Our DFT code, r²SCAN single point with Bader charges (12 atoms, 480 k-points): 39 s on 4 vCPUs (AMD EPYC)."]}}